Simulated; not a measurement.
{"formula": "Ca6IrAu2", "space_group": "P2_1/c", "property": "Bader charges", "method": {"name": "r²SCAN, with Bader's analysis of the density", "program": "our DFT code", "known_error": "In our tests on over 100 crystals, our DFT code's and VASP's mean charges of an element differed by 0.01 e in the median, and by about 0.3 e at most, in perchlorates, where our DFT code's match a calculation with all the electrons."}, "notes": ["A Bader charge is not an oxidation state: in a salt it's usually smaller, and in an alloy it also counts how the atoms share the space.", "Our own script averages the atoms' charges, and gives any maximum of the density on a bond between two like atoms of a non-metal or metalloid to those atoms.", "Electrons between the atoms, as in an electride, count as an atom's unless the density has a maximum there.", "The values leave out spin–orbit coupling."], "values": {"mean_charges_e": {"Ca": 1.17, "Ir": -2.53, "Au": -2.25}, "mean_basin_volumes_Å3": {"Ca": 19.8, "Ir": 45.2, "Au": 53.8}}, "structure": {"cell": {"a": 6.927, "b": 7.832, "c": 12.154, "beta": 124.48}, "sites": [["Ca", "4e", 0.0941, 0.1871, 0.4363], ["Ca", "4e", 0.2666, 0.6657, 0.4342], ["Ca", "4e", 0.3955, 0.0392, 0.251], ["Ir", "2a", 0, 0, 0], ["Au", "4e", 0.1928, 0.1178, 0.7402]], "relaxed_in": "r²SCAN", "starting_structure": "a calculated one from the Alexandria database"}, "ground_state": {"method": "r²SCAN", "program": "our DFT code", "energy_above_hull_meV_per_atom": 56, "magnetic_order": "none"}, "run_times": {"this_property": ["Our DFT code, r²SCAN single point with Bader charges (18 atoms, 168 k-points): 29 s on 16 vCPUs (Intel Xeon)."]}}